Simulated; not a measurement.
{"film": "amorphous In–Zn oxide (In:Zn = 1:3)", "defect": "one H in an oxygen vacancy", "method": "Plane-wave PAW DFT in VASP 6.6.1, with the potentials In_d, Ga_d_GW, Zn, O and H, at 450 eV, in a periodic amorphous cell of about 72 metal atoms, made self-consistent at the one k-point (¼, ¼, ¼). Each run begins with a rough one in PBEsol, which in a charged cell gives a BRMIX warning, as it starts from neutral atoms. Every run is a single point at a structure that r²SCAN relaxed in our DFT code, in a cell that a learned potential had quenched. A defect's structure is a minimum from a search about one site. It needn't be the lowest there, nor its charge the stable one. The cell has one defect for about 100 O, and a uniform background cancels any charge. Its O are matched to the perfect film's by the least movement, which also names any vacant site, and a distance from the defect is from the nearest of that site and its H. r²SCAN and LAK are meta-GGAs, and HSE06 is a screened hybrid. A quadrupole coupling, as NMR sees it, is C_Q = eQV_zz/h, where V_zz is the largest principal value in size of the electric field gradient at the nucleus, with the atoms at rest and no spin. η is that tensor's asymmetry, from 0 to 1, and near 1 the sign of C_Q means little. Q is 2.85783 for ²H, −25.58 for ¹⁷O, 772 for ¹¹⁵In, 107 for ⁷¹Ga and 122 for ⁶⁷Zn, in mb (Pyykkö, Mol. Phys. 116, 1328, 2018), the last good to 8%. The cores are frozen, so their polarisation is left out. The atoms described are any H, any hydroxyl's O, the nearest metal to any H on metal and, where electrons are trapped, the nearby metal or pair of metals whose spheres gain most s electrons in r²SCAN. Beside an H, those must also match the metals that hold the electrons in our DFT code. If that leaves no O or no metal, the most changed one is added, which is that within 4 Å whose 1s level the defect moves most, up or down. In, Ga and Zn count as bonded to O within 2.65, 2.35 and 2.5 Å, and to H within 2.45, 2.2 and 2.25, and H to O within 1.3.", "film's_making": "The film is modelled by 7 cubic, periodic and stoichiometric cells of 153 atoms, with no surface and no hydrogen of their own. A learned potential cooled each from a melt, at 30 K/ps from 1,900 to 700 K, at no pressure. Most compositions were cooled more slowly, but those like this one then tend to crystallise. 3 more of this film's cells were dropped for beginning to crystallise. r²SCAN relaxed the cells to zero pressure, though a cube keeps a shear stress of about 1 GPa, and aged them: it put a vacancy (neutral, and +2) or a proton at each O, or a hydride beside each metal atom, relaxed, undid that and relaxed again, and kept any form that was over 0.04 eV lower with no O–O or metal–metal bond. A wider search can still find lower ones. A sputtered or ALD film isn't made so, and its structure may differ.", "known_errors": "Against PySCF's r²SCAN with all electrons in 11 small molecules, the gradients at In, Ga and Zn were on average 10 to 12% too small with the usual potentials, and 2 to 4% with semicore ones, which free the next s and p shells. With either they were about 4% too small at O, and 3% too large at H. In four cells of amorphous InGaZnO₄, semicore potentials raised In's by 10%, Ga's by 9% and Zn's by 4%. No value here is corrected for that. In five defects' cells with the usual potentials, a cutoff of 600 eV or four k-points moved an element's in r²SCAN by under 1% on average. No larger cell was tried, and no second code has repeated a film.", "lab_check": "Against seven measured couplings of Zn, Ga and O in crystalline oxides and hydroxides, r²SCAN's median miss was 20%, which misses our bar of 15%, LAK's 20% and HSE06's 18%. r²SCAN's were 20 to 26% too small at three Ga, 43% at the one Zn, and up to 17% too large at three O. With semicore potentials, which we tried afterwards, its median miss was 18%. We found none at In or H, or in a film.", "series": "Quadrupole couplings: single H atoms in oxygen vacancies in amorphous In–Zn oxide (In:Zn = 1:3)", "cell": {"name": "cell 5, site 112", "atoms_with_no_defect": "In18 Zn54 O81", "side_Å": 12.4, "film's_density_g/cm³": 6.03}, "charge": "+1", "hydrogen_is": "H on metal", "metals_about_the_vacant_site_in_the_perfect_film": "InZn3", "atoms_within_4_Å_of_the_defect_or_described_below,_by_their_numbers_in_this_cell,_xyz_in_Å": "the vacant site: -0.04 0.09 0.15; H 152: 0.00 0.00 0.00; Zn 24: 0.03 1.18 -1.09; Zn 22: 0.65 -1.93 -0.15; In 4: -1.65 -0.47 1.55; Zn 49: 0.89 1.93 1.49; O 116: -0.12 -2.00 1.75; O 138: -0.65 1.27 2.44; O 105: 2.49 -1.23 -0.39; O 100: -2.72 1.06 0.66; O 123: 2.51 1.25 0.89; O 150: -1.46 0.89 -2.36; O 127: -0.55 -2.38 -1.66; O 83: -0.86 2.97 -0.90; Zn 48: -1.31 -0.99 -2.71; Zn 57: 2.92 0.63 -1.07; Zn 66: 2.73 -0.55 1.63; O 89: 1.61 1.97 -1.96; O 129: -2.66 -2.42 0.68; In 6: -2.79 2.07 -1.31; Zn 28: -2.24 2.51 1.88; O 136: 1.91 -0.51 3.45", "nuclei": [{"nucleus": "²H of atom 152", "is": "an H on metal", "neighbours_(and_how_many_O_each_metal_has)": "Zn at 1.61 Å (3 O), Zn at 2.04 Å (4 O), In at 2.31 Å (5 O); nearest O at 2.66 and 2.80 Å", "C_Q_MHz": {"r²SCAN": 0.059, "LAK": 0.06, "HSE06": 0.06}, "η": {"r²SCAN": 0.25, "LAK": 0.25, "HSE06": 0.26}}, {"nucleus": "¹⁷O of atom 116", "is": "the most changed O within 4 Å", "neighbours_(and_how_many_O_each_metal_has)": "Zn at 2.06 Å (4 O), Zn at 2.08 Å (4 O), In at 2.13 Å (4 O), In at 2.17 Å (5 O)", "from_the_defect_Å": 2.64, "in_the_perfect_film": "Zn at 2.01 Å (4 O), In at 2.08 Å (4 O), Zn at 2.14 Å (5 O), In at 2.21 Å (6 O)", "moved_from_there_Å": 0.12, "in_the_perfect_film_in_r²SCAN": {"C_Q_MHz": 1.79, "η": 0.04}, "C_Q_MHz": {"r²SCAN": 2.33, "LAK": 2.22, "HSE06": 2.48}, "η": {"r²SCAN": 0.46, "LAK": 0.45, "HSE06": 0.46}}, {"nucleus": "⁶⁷Zn of atom 24", "is": "the nearest metal to an H on metal", "neighbours": "O at 1.97, 1.98 and 2.00 Å; H at 1.61 Å; nearest metal Zn at 2.82 Å", "from_the_defect_Å": 1.61, "in_the_perfect_film": "O at 1.88, 1.96, 2.00 and 2.02 Å; nearest metal Zn at 2.81 Å", "moved_from_there_Å": 0.28, "in_the_perfect_film_in_r²SCAN": {"C_Q_MHz": 23.9, "η": 0.45}, "C_Q_MHz": {"r²SCAN": 20.4, "LAK": 20.9, "HSE06": 21.0}, "η": {"r²SCAN": 0.52, "LAK": 0.54, "HSE06": 0.55}}], "other_atoms_within_4_Å": {"columns": "the atom (and its neighbours), its distance from the defect in Å, C_Q in MHz in the perfect film in r²SCAN, the same here in r²SCAN, LAK and HSE06, and η here in r²SCAN", "rows": ["Zn 22 (4 O and 1 H, was 5 O) 2.04 -14.3 -9.3 -9.5 -9.7 0.76", "In 4 (5 O and 1 H, was 6 O) 2.20 239 223 220 236 0.97", "Zn 49 (3 O, was 4 O) 2.46 36.4 50.8 51.8 51.5 0.39", "O 138 (In2Zn2) 2.65 -1.72 1.53 1.44 1.58 0.32", "O 105 (Zn4) 2.80 -2.76 -3.01 -2.89 -3.09 0.70", "O 100 (In2Zn2) 2.89 -2.17 -2.91 -2.80 -3.06 0.14", "O 123 (Zn4) 2.90 1.99 -2.71 -2.64 -2.76 0.78", "O 150 (In2Zn2) 2.91 2.32 2.30 2.11 2.46 0.62", "O 127 (Zn4) 2.95 -1.47 1.33 1.25 1.34 0.81", "O 83 (In2Zn2) 3.16 -2.47 -1.42 -1.35 -1.58 0.51", "Zn 48 (4 O) 3.17 33.8 30.1 30.6 30.2 0.66", "Zn 57 (5 O) 3.17 19.0 16.8 17.2 16.9 0.33", "Zn 66 (4 O) 3.21 26.6 25.4 26.0 25.6 0.29", "O 89 (In3Zn2) 3.21 -2.77 -2.33 -2.28 -2.34 0.89", "O 129 (In2Zn2) 3.66 -1.96 -1.89 -1.84 -2.02 0.43", "In 6 (5 O) 3.68 177 271 270 284 0.81", "Zn 28 (4 O) 3.69 14.7 17.8 18.1 18.0 0.39", "O 136 (InZn3) 3.88 -2.23 -2.16 -2.01 -2.28 0.26"]}, "run_times": ["r²SCAN ground state, with core levels and field gradients, in VASP, 2 runs (153 atoms): 434 to 571 s each on 16 vCPUs (AMD EPYC, Intel Xeon).", "LAK ground state, with core levels and field gradients, in VASP (153 atoms): 444 s on 16 vCPUs (Intel Xeon).", "HSE06 ground state, with core levels and field gradients, in VASP (153 atoms): 2,076 s on 16 vCPUs (AMD EPYC)."]}